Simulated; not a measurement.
{"formula": "BaCa3Pt", "space_group": "I4mm", "property": "plasma frequency and Fermi velocity", "method": {"name": "r²SCAN+rVV10", "program": "The DFT code and BoltzTraP2 26.3.1", "known_error": "In our tests on 28 metals, its plasma frequencies missed the measured ones by 13% in the median and were mostly too high, most of all in the magnets Fe and FeSn, at 1.7 and 2.6 times the measured."}, "notes": ["BoltzTraP2 interpolated the bands from 1724 irreducible k-points. The sums over the Fermi surface are at 300 K, without spin–orbit coupling. The plasma frequency is Drude's, unscreened. All electrons are taken to have one mean free path λ, which isn't calculated. Correlations that make electrons heavier are left out."], "structure": {"cell": {"a": 5.722, "c": 11.895}, "sites": [["Ba", "2a", 0, 0, 0], ["Ca", "2a", 0, 0, 0.4883], ["Ca", "4b", 0, 0.5, 0.2449], ["Pt", "2a", 0, 0, 0.255]], "relaxed_in": "r²SCAN+rVV10", "starting_structure": "a calculated one from the Alexandria database"}, "values": {"plasma_frequency_eV": 1.15, "rms_fermi_velocity_1e5_m_per_s": 2.2, "resistivity_times_mean_free_path_1e-16_ohm_m2": 91.7, "lowest_plasma_frequency_eV": 1.13, "highest_plasma_frequency_eV": 1.18, "resistivity_times_mean_free_path_along_best_axis_1e-16_ohm_m2": 89.3, "resistivity_times_mean_free_path_along_worst_axis_1e-16_ohm_m2": 93.0}, "ground_state": {"method": "r²SCAN+rVV10", "program": "dft", "energy_above_hull_meV_per_atom": 39, "magnetic_order": "none"}, "notes_on_the_results": {"notes": ["The plasma frequency is 1.13 eV in the ab plane and 1.18 along c, with a root mean square of 1.15. On their own k-mesh, these sums have 0.41 states per eV and atom at the Fermi level.", "The resistivity times λ is 93.0 × 10⁻¹⁶ Ω m² in the ab plane and 89.3 along c, with a harmonic mean of 91.7."]}, "run_times": {"this_property": ["r²SCAN+rVV10 single point with band energies, 2 runs (5 atoms, 245 k-points): 16 s (bands at 46 k-points) and 22 s (bands at 105 k-points) on 4 vCPUs (AMD EPYC).", "r²SCAN+rVV10 single point with band energies, 7 runs (5 atoms, 245 k-points): from 13 s (bands at 657 k-points) to 32 s (bands at 1,724 k-points) on 16 vCPUs (AMD EPYC), summing to 2.1 min.", "BoltzTraP2, band interpolation and Boltzmann transport, 5 runs (5 atoms, 4 bands): from 2 s (46 irreducible k-points) to 28 s (1,724 irreducible k-points) on 4 vCPUs (AMD EPYC), summing to 40 s.", "Together these used 40 vCPU-minutes."]}}